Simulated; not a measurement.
{"material": "CuTe on diamond(001)", "family": "contacts to diamond", "design": {"semiconductor": "diamond", "face": "(001)", "contact": "CuTe", "termination": null}, "name": "CuTe on diamond(001)", "semiconductor": "diamond", "semiconductor_face": "(001)", "contact": "CuTe", "contact_structure": "relaxed from COD 1526237", "contact_space_group": "Pmmn", "spin": "none, so any magnetic order is left out", "terminating_element": null, "segregated_element": null, "method": "Periodic cells of alternating semiconductor and contact, each with two interfaces and its own orientation of the contact, which takes the strain. The learned potential PET-MAD chose each cell's endings and arrangement. Our DFT code then relaxed all but the semiconductor's middle in r²SCAN (PAW, 480 eV). A barrier joins r²SCAN's Fermi level to the bulk's HSE06 band edges through the electrostatic potential in that middle, with spin–orbit coupling in the valence edge. It and the interface energy are means of the cell's two interfaces. The interface energy is against the bulk semiconductor and the strained contact, whose strain energy is the learned potential's, at the chemical potentials given, which are in the middle of any range that is left free, and against the pure element for any added atoms. That with no reservoir has each cell at the potentials that favour it least, of those that the two crystals allow. A relaxation has settled once its forces are under 0.12 eV/Å and the next step promises under 0.03 eV, or once they are under 0.35 eV/Å and two steps have gained under 0.03 eV.", "check_against_measurements": {"summary": "This method failed its comparison with measurements on such contacts. Against published hole barriers of 38 contacts on bare or terminated diamond, it was 0.62 eV off (root mean square), and 0.31 eV too high on average. The difference between two contacts or terminations was 0.66 eV off, which ties with the 0.67 eV of predicting none. Compounds and interface energies are unchecked. That comparison came before terminated faces were made to keep their order, and a rerun of most of those cases was no better. The calculated gap is 5.30 eV, against a measured 5.47 (as quoted by Baumann and Nemanich, Journal of Applied Physics 83, 2072, 1998). So these values are this method's, and aren't known to be a real contact's.", "properties": {}}, "notes": ["with one cell, the barrier is that of the arrangement found, and another search could give a different one", "every interface is clean and at 0 K; the search lets the outer 3 to 4 Å of each crystal mix, which for a reactive metal can take up most or all of the contact, as that may be only 11 Å thick", "the search is short and can miss the lowest arrangement, and the barriers have no image lowering or band bending", "the k-mesh is shifted to leave out the zone's centre, so states at a band's very edge aren't sampled; a negative barrier means that the Fermi level lies in the band, and its size is rough", "VASP supplied the band edges' small steps from the k-mesh to the true extrema, and the spin–orbit shift"], "caution": "Some of these results are doubtful; see the notes after them.", "electron_barrier_eV": 4.29, "hole_barrier_eV": 1.01, "hse06_band_gap_eV": 5.3, "interface_energy_J_per_m2": 4.54, "interface_energy_with_no_reservoir_J_per_m2": 4.59, "values_are": "means over the cells", "cells_without_a_result": 0, "barrier_standard_error_eV": 0.14, "barrier_standard_error_is": "from the 0.14 eV by which such a contact's cells usually scatter", "chemical_potentials_against_the_elements_eV": {"C": 0.0, "Cu": -0.08, "Te": -0.08}, "cells": [{"contact_face": "(001)", "contact_strains_percent": [1.1, -3.4], "area_angstrom2": 50.7, "formula": "C172Cu20Te16", "electron_barrier_eV": 4.29, "hole_barrier_eV": 1.01, "interface_energy_J_per_m2": 4.54, "rough_electron_barriers_at_the_semiconductors_upper_and_lower_faces_from_the_field_in_its_middle_eV": [4.36, 4.22], "k_mesh": [6, 4, 1], "largest_force_eV_per_angstrom": 0.303, "relaxation_settled": true, "thickest_mixed_layer_angstrom": 0.0, "contact_atoms": 36, "contact_atoms_over_3.6_angstrom_from_the_semiconductors": 22, "structure_from_the_learned_potential": {"lattice_angstrom": [[-5.035, 0.0, 0.0], [-2.518, -10.071, 0.0], [1.829, -2.743, 34.996]], "species": ["Te", "Te", "Te", "Te", "Cu", "Cu", "Cu", "Cu", "Cu", "Cu", "Cu", "Cu", "C", "C", "C", "C", "C", "C", "C", "C", "C", "C", "C", "C", "C", "C", "C", "C", "C", "C", "C", "C", "C", "C", "C", "C", "C", "C", "C", "C", "C", "C", "C", "C", "C", "C", "C", "C", "C", "C", "C", "C", "C", "C", "C", "C", "C", "C", "C", "C", "C", "C", "C", "C", "C", "C", "C", "C", "C", "C", "C", "C", "C", "C", "C", "C", "C", "C", "C", "C", "C", "C", "C", "C", "C", "C", "C", "C", "C", "C", "C", "C", "C", "C", "C", "C", "C", "C", "C", "C", "C", "C", "C", "C", "C", "C", "C", "C", "C", "C", "C", "C", "C", "C", "C", "C", "C", "C", "C", "C", "C", "C", "C", "C", "C", "C", "C", "C", "C", "C", "C", "C", "C", "C", "C", "C", "C", "C", "C", "C", "C", "C", "C", "C", "C", "C", "C", "C", "C", "C", "C", "C", "C", "C", "C", "C", "C", "C", "C", "C", "C", "C", "C", "C", "C", "C", "C", "C", "C", "C", "C", "C", "C", "C", "C", "C", "C", "C", "C", "C", "C", "C", "C", "C", "Cu", "Cu", "Te", "Cu", "Te", "Te", "Te", "Cu", "Te", "Te", "Te", "Te", "Cu", "Cu", "Cu", "Cu", "Cu", "Cu", "Cu", "Cu", "Te", "Te", "Te", "Te"], "cartesian_positions_angstrom": [[-3.312, -1.408, -13.291], [-6.193, -3.709, -13.34], [-3.893, -6.36, -13.342], [-6.798, -8.659, -13.306], [-2.516, -5.04, -11.584], [-5.033, -5.035, -11.496], [-2.522, 0.005, -11.311], [0.023, -0.013, -11.315], [-5.086, -7.502, -11.263], [-2.439, -2.638, -11.156], [-4.974, -2.573, -11.261], [-2.58, -7.434, -11.156], [-5.027, -8.869, -9.802], [-5.037, -1.202, -9.801], [-2.504, -1.211, -9.772], [-2.526, -8.868, -9.774], [-2.515, -4.165, -9.709], [-2.514, -5.908, -9.709], [-5.03, -4.19, -9.686], [-5.037, -5.885, -9.687], [-1.252, -1.25, -8.943], [-6.292, -8.824, -8.957], [-3.777, -8.824, -8.945], [-3.773, -1.25, -8.954], [-1.258, -3.875, -8.887], [-3.774, -6.199, -8.887], [-3.771, -3.879, -8.885], [-6.294, -6.195, -8.883], [-1.256, -2.548, -8.053], [-3.78, -7.527, -8.052], [-3.775, -2.552, -8.057], [-6.294, -7.524, -8.057], [-1.258, -0.002, -8.001], [-6.295, -10.072, -8.008], [-6.295, -5.036, -7.89], [-3.774, -5.039, -7.891], [-2.516, -2.532, -7.148], [-5.037, -7.54, -7.148], [-2.518, -7.54, -7.149], [-5.034, -2.53, -7.149], [0.002, 0.002, -7.128], [-2.52, -0.002, -7.128], [-5.035, -5.035, -7.043], [-2.517, -5.035, -7.044], [-5.039, -8.807, -6.247], [-5.035, -1.264, -6.247], [-2.516, -8.804, -6.245], [-2.518, -1.266, -6.248], [-2.516, -3.769, -6.205], [-2.518, -6.304, -6.206], [-5.036, -6.306, -6.204], [-5.035, -3.765, -6.208], [-1.26, -1.26, -5.35], [-3.778, -8.806, -5.351], [-6.296, -8.809, -5.347], [-3.775, -1.266, -5.352], [-1.257, -3.761, -5.326], [-3.775, -6.307, -5.325], [-3.777, -3.765, -5.325], [-6.296, -6.306, -5.323], [-1.258, 0.002, -4.457], [-3.778, -0.003, -4.458], [-1.26, -5.032, -4.444], [-3.776, -2.513, -4.444], [-6.293, -7.558, -4.444], [-3.776, -5.037, -4.443], [-3.777, -7.556, -4.445], [-1.259, -2.512, -4.445], [-5.036, -10.071, -3.561], [-5.036, -7.553, -3.561], [-5.036, -5.036, -3.561], [-2.518, -10.071, -3.561], [-2.518, -7.553, -3.561], [-2.518, -5.036, -3.561], [-2.518, -2.518, -3.561], [-5.036, -2.518, -3.561], [-5.036, -8.812, -2.67], [-5.036, -6.294, -2.67], [-5.036, -3.777, -2.67], [-2.518, -8.812, -2.67], [-2.518, -6.294, -2.67], [-2.518, -3.777, -2.67], [-2.518, -1.259, -2.67], [-5.036, -1.259, -2.67], [-1.259, -1.259, -1.78], [-3.777, -8.812, -1.78], [-3.777, -6.294, -1.78], [-3.777, -1.259, -1.78], [-6.294, -8.812, -1.78], [-6.294, -6.294, -1.78], [-1.259, -3.777, -1.78], [-3.777, -3.777, -1.78], [-3.777, -10.071, -0.89], [-3.777, -7.553, -0.89], [-3.777, -5.036, -0.89], [-3.777, 0.0, -0.89], [-6.294, -7.553, -0.89], [-6.294, -5.036, -0.89], [-1.259, -2.518, -0.89], [-3.777, -2.518, -0.89], [-5.036, -2.518, 0.0], [-2.518, -10.071, 0.0], [-2.518, -7.553, 0.0], [-2.518, -2.518, 0.0], [-5.036, -10.071, 0.0], [-5.036, -7.553, 0.0], [-5.036, -5.036, 0.0], [-2.518, -5.036, 0.0], [-5.036, -1.259, 0.89], [-2.518, -8.812, 0.89], [-2.518, -6.294, 0.89], [-2.518, -1.259, 0.89], [-5.036, -8.812, 0.89], [-5.036, -6.294, 0.89], [-5.036, -3.777, 0.89], [-2.518, -3.777, 0.89], [-3.777, -3.777, 1.78], [-3.777, -1.259, 1.78], [-6.294, -8.812, 1.78], [-1.259, -3.777, 1.78], [-1.259, -1.259, 1.78], [-3.777, -8.812, 1.78], [-3.777, -6.294, 1.78], [-6.294, -6.294, 1.78], [-3.777, -2.518, 2.67], [-6.294, -10.071, 2.67], [-6.294, -7.553, 2.67], [-1.259, -2.518, 2.67], [-3.777, -10.071, 2.67], [-3.777, -7.553, 2.67], [-3.777, -5.036, 2.67], [-1.259, -5.036, 2.67], [-2.518, -5.036, 3.561], [-2.518, -2.518, 3.561], [-5.036, -10.071, 3.561], [-5.036, -5.036, 3.561], [-5.036, -2.518, 3.561], [-2.518, -10.071, 3.561], [-2.518, -7.553, 3.561], [-5.036, -7.553, 3.561], [-2.513, -6.282, 4.433], [-2.516, -8.817, 4.425], [-5.028, -8.82, 4.426], [-5.035, -6.286, 4.437], [-2.514, -1.254, 4.46], [-5.038, -1.256, 4.457], [-5.041, -3.787, 4.465], [-2.514, -3.786, 4.47], [-6.294, -8.794, 5.284], [-3.771, -6.299, 5.305], [-6.295, -6.272, 5.339], [-3.78, -1.247, 5.325], [-3.769, -8.832, 5.327], [-3.778, -3.802, 5.334], [-1.256, -1.26, 5.396], [-1.256, -3.771, 5.405], [-3.768, -7.559, 6.145], [-6.302, -7.546, 6.154], [-3.779, -2.53, 6.157], [-6.298, -9.995, 6.174], [-3.773, -5.099, 6.233], [-1.256, -0.019, 6.287], [-6.294, -5.02, 6.319], [-1.262, -2.518, 6.345], [-5.029, -7.552, 6.977], [-2.524, -7.568, 7.012], [-5.082, -10.028, 7.135], [-2.611, -2.517, 7.159], [-4.991, -5.065, 7.2], [-4.952, -2.528, 7.171], [-7.51, -10.038, 7.167], [-2.558, -5.069, 7.206], [-3.033, -1.218, 7.874], [-4.515, -1.235, 7.881], [-5.046, -8.715, 7.937], [-2.998, -3.786, 7.966], [-5.01, -6.415, 8.015], [-4.612, -3.79, 7.996], [-2.527, -6.418, 8.029], [-2.504, -8.747, 8.02], [-6.268, -8.374, 8.75], [-6.28, -6.821, 8.784], [-3.796, -8.395, 8.777], [-3.767, -6.784, 8.833], [-3.644, -0.977, 9.704], [-5.134, -3.58, 9.915], [-2.563, -3.429, 10.087], [-3.664, -5.712, 10.499], [-4.505, -9.371, 10.701], [-6.122, -6.163, 10.935], [-5.136, -1.397, 11.638], [-1.701, -6.53, 13.563], [-4.173, -6.499, 14.386], [-1.035, -3.94, 14.38], [-2.857, -1.461, 14.458], [-2.213, -9.062, 14.386], [-5.698, -7.821, 16.116], [-2.594, -5.186, 16.091], [-4.459, -2.669, 16.093], [-3.798, -10.302, 16.116], [-3.172, -7.809, 16.613], [-5.127, -5.14, 16.624], [-1.943, -2.708, 16.707], [-6.307, -10.277, 16.701], [-4.725, -8.995, 18.319], [-1.63, -6.489, 18.24], [-3.541, -3.985, 18.309], [-0.341, -1.456, 18.33]]}, "structure_relaxed_in_r2scan": {"lattice_angstrom": [[-5.035, 0.0, 0.0], [-2.518, -10.071, 0.0], [1.874, -2.6, 35.318]], "species": ["Te", "Te", "Te", "Te", "Cu", "Cu", "Cu", "Cu", "Cu", "Cu", "Cu", "Cu", "C", "C", "C", "C", "C", "C", "C", "C", "C", "C", "C", "C", "C", "C", "C", "C", "C", "C", "C", "C", "C", "C", "C", "C", "C", "C", "C", "C", "C", "C", "C", "C", "C", "C", "C", "C", "C", "C", "C", "C", "C", "C", "C", "C", "C", "C", "C", "C", "C", "C", "C", "C", "C", "C", "C", "C", "C", "C", "C", "C", "C", "C", "C", "C", "C", "C", "C", "C", "C", "C", "C", "C", "C", "C", "C", "C", "C", "C", "C", "C", "C", "C", "C", "C", "C", "C", "C", "C", "C", "C", "C", "C", "C", "C", "C", "C", "C", "C", "C", "C", "C", "C", "C", "C", "C", "C", "C", "C", "C", "C", "C", "C", "C", "C", "C", "C", "C", "C", "C", "C", "C", "C", "C", "C", "C", "C", "C", "C", "C", "C", "C", "C", "C", "C", "C", "C", "C", "C", "C", "C", "C", "C", "C", "C", "C", "C", "C", "C", "C", "C", "C", "C", "C", "C", "C", "C", "C", "C", "C", "C", "C", "C", "C", "C", "C", "C", "C", "C", "C", "C", "C", "C", "Cu", "Cu", "Te", "Cu", "Te", "Te", "Te", "Cu", "Te", "Te", "Te", "Te", "Cu", "Cu", "Cu", "Cu", "Cu", "Cu", "Cu", "Cu", "Te", "Te", "Te", "Te"], "cartesian_positions_angstrom": [[-3.148, -1.299, -13.415], [-6.224, -3.711, -13.279], [-3.878, -6.353, -13.286], [-7.013, -8.774, -13.443], [-2.528, -5.034, -11.356], [-5.046, -5.033, -11.488], [-2.519, -0.002, -11.268], [-0.008, 0.006, -11.271], [-5.066, -7.528, -11.277], [-2.49, -2.539, -11.224], [-5.012, -2.534, -11.287], [-2.551, -7.53, -11.228], [-5.038, -8.821, -9.798], [-5.044, -1.247, -9.798], [-2.524, -1.252, -9.751], [-2.521, -8.818, -9.752], [-2.516, -3.826, -9.75], [-2.53, -6.242, -9.752], [-5.032, -4.142, -9.703], [-5.049, -5.924, -9.704], [-1.258, -1.262, -8.939], [-6.291, -8.81, -8.941], [-3.788, -8.807, -8.94], [-3.79, -1.257, -8.942], [-1.265, -3.828, -8.91], [-3.78, -6.24, -8.911], [-3.768, -3.828, -8.907], [-6.313, -6.238, -8.909], [-1.247, -2.535, -8.034], [-3.791, -7.533, -8.036], [-3.791, -2.533, -8.035], [-6.284, -7.533, -8.035], [-1.262, 0.001, -8.017], [-6.295, -10.069, -8.016], [-6.328, -5.034, -7.951], [-3.747, -5.034, -7.951], [-2.519, -2.53, -7.148], [-5.036, -7.545, -7.137], [-2.52, -7.54, -7.148], [-5.038, -2.524, -7.136], [-0.002, 0.002, -7.136], [-2.52, 0.0, -7.133], [-5.038, -5.035, -7.097], [-2.52, -5.037, -7.071], [-5.036, -8.808, -6.243], [-5.035, -1.259, -6.244], [-2.519, -8.804, -6.249], [-2.518, -1.266, -6.249], [-2.52, -3.771, -6.217], [-2.516, -6.302, -6.214], [-5.036, -6.297, -6.223], [-5.037, -3.772, -6.223], [-1.26, -1.261, -5.353], [-3.776, -8.812, -5.351], [-6.296, -8.812, -5.352], [-3.776, -1.26, -5.351], [-1.261, -3.769, -5.335], [-3.777, -6.301, -5.334], [-3.778, -3.77, -5.334], [-6.293, -6.301, -5.331], [-1.259, -0.002, -4.457], [-3.776, -0.0, -4.456], [-1.259, -5.034, -4.448], [-3.778, -2.514, -4.45], [-6.293, -7.559, -4.45], [-3.776, -5.035, -4.449], [-3.777, -7.558, -4.451], [-1.258, -2.514, -4.45], [-5.036, -10.071, -3.561], [-5.036, -7.553, -3.561], [-5.036, -5.036, -3.561], [-2.518, -10.071, -3.561], [-2.518, -7.553, -3.561], [-2.518, -5.036, -3.561], [-2.518, -2.518, -3.561], [-5.036, -2.518, -3.561], [-5.036, -8.812, -2.67], [-5.036, -6.294, -2.67], [-5.036, -3.777, -2.67], [-2.518, -8.812, -2.67], [-2.518, -6.294, -2.67], [-2.518, -3.777, -2.67], [-2.518, -1.259, -2.67], [-5.036, -1.259, -2.67], [-1.259, -1.259, -1.78], [-3.777, -8.812, -1.78], [-3.777, -6.294, -1.78], [-3.777, -1.259, -1.78], [-6.294, -8.812, -1.78], [-6.294, -6.294, -1.78], [-1.259, -3.777, -1.78], [-3.777, -3.777, -1.78], [-3.777, -10.071, -0.89], [-3.777, -7.553, -0.89], [-3.777, -5.036, -0.89], [-3.777, 0.0, -0.89], [-6.294, -7.553, -0.89], [-6.294, -5.036, -0.89], [-1.259, -2.518, -0.89], [-3.777, -2.518, -0.89], [-5.036, -2.518, 0.0], [-2.518, -10.071, 0.0], [-2.518, -7.553, 0.0], [-2.518, -2.518, 0.0], [-5.036, -10.071, 0.0], [-5.036, -7.553, 0.0], [-5.036, -5.036, 0.0], [-2.518, -5.036, 0.0], [-5.036, -1.259, 0.89], [-2.518, -8.812, 0.89], [-2.518, -6.294, 0.89], [-2.518, -1.259, 0.89], [-5.036, -8.812, 0.89], [-5.036, -6.294, 0.89], [-5.036, -3.777, 0.89], [-2.518, -3.777, 0.89], [-3.777, -3.777, 1.78], [-3.777, -1.259, 1.78], [-6.294, -8.812, 1.78], [-1.259, -3.777, 1.78], [-1.259, -1.259, 1.78], [-3.777, -8.812, 1.78], [-3.777, -6.294, 1.78], [-6.294, -6.294, 1.78], [-3.777, -2.518, 2.67], [-6.294, -10.071, 2.67], [-6.294, -7.553, 2.67], [-1.259, -2.518, 2.67], [-3.777, -10.071, 2.67], [-3.777, -7.553, 2.67], [-3.777, -5.036, 2.67], [-1.259, -5.036, 2.67], [-2.518, -5.036, 3.561], [-2.518, -2.518, 3.561], [-5.036, -10.071, 3.561], [-5.036, -5.036, 3.561], [-5.036, -2.518, 3.561], [-2.518, -10.071, 3.561], [-2.518, -7.553, 3.561], [-5.036, -7.553, 3.561], [-2.517, -6.281, 4.441], [-2.519, -8.819, 4.434], [-5.025, -8.818, 4.435], [-5.042, -6.284, 4.445], [-2.516, -1.257, 4.463], [-5.041, -1.257, 4.462], [-5.043, -3.785, 4.467], [-2.512, -3.784, 4.464], [-6.292, -8.797, 5.288], [-3.774, -6.301, 5.311], [-6.302, -6.266, 5.344], [-3.781, -1.246, 5.329], [-3.769, -8.832, 5.338], [-3.776, -3.805, 5.328], [-1.259, -1.274, 5.396], [-1.262, -3.78, 5.407], [-3.767, -7.558, 6.165], [-6.29, -7.543, 6.157], [-3.781, -2.539, 6.16], [-6.296, -9.997, 6.19], [-3.781, -5.094, 6.237], [-1.254, -0.025, 6.296], [-6.296, -5.022, 6.331], [-1.26, -2.525, 6.347], [-5.029, -7.549, 6.996], [-2.507, -7.565, 7.029], [-5.077, -10.026, 7.144], [-2.606, -2.526, 7.161], [-4.996, -5.065, 7.209], [-4.955, -2.53, 7.171], [-7.51, -10.037, 7.176], [-2.562, -5.077, 7.209], [-3.037, -1.226, 7.869], [-4.521, -1.24, 7.878], [-5.036, -8.713, 7.943], [-2.994, -3.793, 7.961], [-5.013, -6.398, 8.019], [-4.622, -3.789, 8.01], [-2.524, -6.413, 8.04], [-2.496, -8.752, 8.038], [-6.25, -8.368, 8.789], [-6.273, -6.784, 8.8], [-3.795, -8.404, 8.792], [-3.776, -6.778, 8.843], [-3.676, -1.065, 9.7], [-5.109, -3.407, 9.958], [-2.565, -3.47, 10.073], [-3.716, -5.751, 10.557], [-4.676, -9.348, 10.651], [-6.163, -6.145, 10.986], [-5.177, -1.27, 11.649], [-1.536, -6.361, 13.822], [-4.045, -6.362, 14.462], [-0.905, -3.774, 14.468], [-2.773, -1.313, 14.552], [-2.138, -8.933, 14.495], [-5.625, -7.646, 16.207], [-2.457, -5.075, 16.183], [-4.338, -2.534, 16.228], [-3.731, -10.18, 16.25], [-3.094, -7.674, 16.738], [-4.997, -5.033, 16.727], [-1.812, -2.609, 16.793], [-6.256, -10.101, 16.812], [-4.651, -8.85, 18.436], [-1.527, -6.352, 18.376], [-3.426, -3.858, 18.412], [-0.257, -1.324, 18.451]]}}], "notes_on_the_results": {"notes": ["the search could add or remove atoms at the chemical potentials given, as if from a reservoir, and the interface energy includes what that gained; had the two crystals been their only source, with pure elements left over, the same cells would give 4.59 J/m², or less if those elements reacted in turn", "the learned potential has this contact's own cell up to 4% from r²SCAN's, so its choice of cells, and the strain energy that the interface energy rests on, are less sure"]}, "run_times": ["structure search with the learned potential PET-MAD (208 atoms): 1,196 s on 16 vCPUs (AMD EPYC).", "r²SCAN relaxation in our DFT code (208 atoms): 656 s on 16 vCPUs (AMD EPYC).", "r²SCAN single point in our DFT code (208 atoms): 940 s on 16 vCPUs (AMD EPYC)."]}